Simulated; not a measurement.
{"formula": "ScCu2Au", "space_group": "Pmmn", "property": "relaxed structure and formation energy", "method": {"name": "r²SCAN", "program": "our DFT code", "known_error": "On alloys and other crystals with few anions or none in our tests, it missed measured formation enthalpies by 0.05 eV per atom and volumes by 1.5% on average. Its competing phases and elements may have used any of our builds. Put on one zero, their energies agreed within 0.13 meV per atom in nine of ten, but about one magnetic run in fifty ended in another state."}, "notes": ["A learned potential took the relaxation's first steps, and DFT finished it. No distortion of lower symmetry was looked for, except any that an order of spins or orbitals brings, so the crystal may be unstable against one.", "The values with spin–orbit coupling rest on a further run, with no atom moved. All the others leave it out. In our tests on six compounds, our DFT code and VASP differed by 0.01 eV per atom on average in the coupling's effect on the formation energy.", "The hull is built from a list of measured and predicted phases of these elements, in the same method. Most of those were relaxed by a learned potential and then loosely by DFT, which in a few left the potential's cell as it was.", "In our tests the cohesive energies of 22 transition metals missed by 0.4 eV per atom on average, and a compound carries its elements' errors in proportion.", "The states at the Fermi level are averaged over about 0.1 eV.", "The formation energy is relative to hcp Sc (ferromagnetic in r²SCAN, unlike the real metal; the moments lower that metal by about 40 meV per Sc atom), fcc Cu and fcc Au.", "Our list of phases has no other structure of this formula, so none was compared."], "values": {"formation_energy_eV_per_atom": -0.396, "energy_above_hull_meV_per_atom": 65, "cohesive_energy_eV_per_atom": 4.21, "band_gap_eV": 0.0, "states_at_fermi_level_per_eV_per_atom": 0.43, "unenhanced_sommerfeld_coefficient_mJ_per_K2_per_mol_of_atoms": 1.01, "density_g_per_cm3": 10.08, "volume_Å3_per_atom": 15.19, "magnetic_order": "none", "formation_energy_with_spin_orbit_eV_per_atom": -0.416, "band_gap_with_spin_orbit_eV": 0.0, "states_at_fermi_level_with_spin_orbit_per_eV_per_atom": 0.42, "dimensions_of_bonding": 3, "is_polar": false, "nearest_neighbours_Å": {"Cu–Au": 2.64, "Sc–Cu": 2.76}, "neighbours": {"Sc": "8 Cu (2 at 2.76, 2 at 2.77 and 4 at 2.80 Å) and 4 Au (2 at 2.79 and 2 at 2.82 Å) [anticuboctahedron]", "Cu": "4 Au (1 at 2.64, 2 at 2.80 and 1 at 2.83 Å), 4 Cu (2 at 2.73, 1 at 2.77 and 1 at 2.87 Å) and 4 Sc (1 at 2.76, 1 at 2.77 and 2 at 2.80 Å) [anticuboctahedron]", "Au": "8 Cu (2 at 2.64, 4 at 2.80 and 2 at 2.83 Å) and 4 Sc (2 at 2.79 and 2 at 2.82 Å) [anticuboctahedron]"}, "shortest_distances_of_other_pairs_Å": {"Sc–Sc": 3.93}, "lowest_mixture_of_other_formulas": [{"formula": "ScCu4Au", "space_group": "F-43m", "share_of_atoms": 0.75, "formation_energy_eV_per_atom": -0.328, "structure_is_from": "OQMD"}, {"formula": "ScAu", "space_group": "Cmcm", "share_of_atoms": 0.25, "formation_energy_eV_per_atom": -0.86, "structure_is_by_analogy": true}], "energy_above_that_mixture_meV_per_atom": 65}, "structure": {"origin_choice": 2, "cell": {"a": 4.559, "b": 5.638, "c": 4.728}, "sites": [["Sc", "2a", 0.25, 0.25, 0.1595], ["Cu", "4e", 0.25, 0.5046, 0.6585], ["Au", "2b", 0.25, 0.75, 0.1817]], "relaxed_in": "r²SCAN", "before_relaxation": {"source": "a calculated one from the Open Quantum Materials Database", "space_group": "Pmmn", "origin_choice": 2, "cell": {"a": 4.606, "b": 5.681, "c": 4.771}, "sites": [["Sc", "2a", 0.25, 0.25, 0.158], ["Cu", "4e", 0.25, 0.5045, 0.6576], ["Au", "2b", 0.25, 0.75, 0.178]]}}, "notes_on_the_results": {"notes": ["The ScAu in the mixture lies 5 meV per atom below a measured form, which is in space group Pm-3m (COD 1510291).", "No lower state came from starting with parallel or opposed spins."]}, "run_times": {"relaxation_and_ground_state": ["The learned potential PET-MAD, first guess at the structure, which DFT may not use (8 atoms): 10 s on 4 vCPUs (Intel Xeon).", "Our DFT code, r²SCAN single point, 7 runs (8 atoms): from 9 s (72 k-points, spin-polarised) to 24 s (256 k-points, spin-polarised, light settings) on 4 vCPUs (AMD EPYC), summing to 2.0 min.", "Our DFT code, r²SCAN single point, 4 runs (16 atoms, 128 k-points, spin-polarised, light settings): 13 to 17 s each on 16 vCPUs (AMD EPYC), summing to 57 s.", "Our DFT code, r²SCAN relaxation, 2 runs (8 atoms): 7 s (300 k-points, 5 steps) and 14 s (756 k-points, 4 steps) on 16 vCPUs (AMD EPYC).", "Our DFT code, r²SCAN single point with band energies (8 atoms, 360 k-points, bands at 280 k-points): 7 s on 16 vCPUs (AMD EPYC).", "Our DFT code, r²SCAN single point with density of states (8 atoms, 180 k-points, 1,440-point k-mesh for the density of states): 9 s on 16 vCPUs (AMD EPYC).", "Our DFT code, r²SCAN+SOC single point with density of states (8 atoms, 180 k-points, 1,440-point k-mesh for the density of states): 25 s on 16 vCPUs (AMD EPYC).", "Together these used 40 vCPU-minutes."]}}